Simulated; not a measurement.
{"formula": "Y4N2Se2S", "space_group": "C2/m", "property": "band gap under pressure", "method": {"name": "r²SCAN, from cells of slightly less and more volume with the shape and atoms relaxed, at 0 K", "program": "dft", "known_error": "In our tests of r²SCAN on nine mostly stiff crystals without moments, the gap's dE/d ln V was on average 1.0 eV from the measured one and its dE/dP 7 meV per GPa, though a soft crystal's error per GPa can be many times that."}, "notes": ["The remaining notes are on the crystal's structure and ground state.", "The gap in r²SCAN is typically 20 to 30% too narrow, by our tests."], "structure": {"cell": {"a": 13.254, "b": 3.905, "c": 10.077, "beta": 129.8}, "sites": [["Y", "4i", 0.241, 0, 0.3561], ["Y", "4i", 0.4415, 0, 0.1438], ["N", "4i", 0.3531, 0, 0.6403], ["Se", "4i", 0.165, 0, 0.7725], ["S", "2a", 0, 0, 0]], "relaxed_in": "r²SCAN", "starting_structure": "a calculated one, made by putting other elements into a structure from the Materials Project or the Crystallography Open Database and relaxing it with the learned potential PET-OMat"}, "values": {"gap_slope_with_pressure_meV_per_GPa": -44.9, "gap_slope_with_log_volume_eV": 3.35, "least_direct_gap_slope_with_log_volume_eV": 3.52, "hydrostatic_bulk_modulus_GPa": 74.7}, "ground_state": {"method": "r²SCAN", "program": "dft", "energy_above_hull_meV_per_atom": 0, "band_gap_eV": 1.78, "magnetic_order": "none"}, "notes_on_the_results": {"notes": ["With 2% less and more volume (steps of 0.02 in ln V), and the shape and atoms relaxed, the pressure changes by +1.53 and −1.46 GPa, which is a bulk modulus of 74.7 GPa. Each 1% of volume changes a by 0.36%, b by 0.25% and c by 0.20%, and the angles too.", "The r²SCAN gap changes by −68 meV when squeezed and by +66 meV when stretched, so dE/d ln V is 3.35 eV and dE/dP is −44.9 meV per GPa.", "The least direct gap changes by −71 meV when squeezed and by +70 meV when stretched, so its dE/d ln V is 3.52 eV and its dE/dP is −47.1 meV per GPa."]}, "run_times": {"this_property": ["r²SCAN relaxation in a fixed cell, 9 runs (9 atoms, 200 k-points): from 10 s (3 steps) to 19 s (5 steps) on 16 vCPUs (AMD EPYC), summing to 2.1 min.", "r²SCAN single point with band energies, 3 runs (9 atoms, 48 k-points, bands at 63 k-points): 15 to 16 s each on 4 vCPUs (AMD EPYC), summing to 47 s.", "Together these used 36 vCPU-minutes."]}}